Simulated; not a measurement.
{"formula": "YbPd", "space_group": "Pnma", "property": "orbital make-up of the electronic states", "method": {"name": "r²SCAN, with Löwdin's projections of the states", "program": "our DFT code", "known_error": "In our tests on 61 crystals, our DFT code and VASP agreed within 0.05 eV on a centre and 1 point on a share nine times in ten, but another choice of orbitals often changes a share by 10 to 60% of itself, and typically moves a centre by 0.1 eV, or by 0.3 for an early metal's d and 0.7 for a metal's p."}, "notes": ["Our DFT code projects the states on free atoms' orbitals, made orthogonal by Löwdin's method, and our own script averages over energy, so counts and shares are approximate.", "A shell's centre is the mean energy of the middle 80% of its filled states, over all its element's atoms, and its marks are the means around their 10% and 90% points. Its count includes its share of the bonds, so a formally empty shell has one too.", "Energies are from the Fermi level, and states are counted down to −12 eV, or −17 for Yb 5d. A shell may have gaps between its marks, so its centre is a mean and needn't be a level. Weight in a distant band can pull a mark far out, and the centre too.", "Densities of states are of both spins, and are converged to about 5%, except beside narrow peaks and in dips. Those at the Fermi level are averaged over about 0.1 eV, so beside a steep edge they take in its tail.", "The rest of the states lies in shells that aren't named, such as most elements' outer s, or in no orbital, as between the atoms. Most metals' empty p shells aren't projected on, so their neighbours' counts and shares take in part of that weight.", "The d shell of Yb is wide enough to take in part of the neighbours' states, so its weight in the filled states and at the Fermi level can be too high.", "These states are calculated without spin–orbit coupling, which would split Yb 4f.", "The remaining notes are on the crystal's structure and ground state.", "r²SCAN binds trivalent Yb too weakly, by about 0.6 eV for each Yb atom beyond its usual error, and divalent YbCl₂ by 0.4, in our tests against measurement. It also puts Yb's filled 4f levels too high, which narrows the gap of a compound of divalent Yb or closes it."], "caution": "The crystal's structure or ground state is in some doubt; see the notes after the results.", "structure": {"cell": {"a": 7.146, "b": 4.365, "c": 5.658}, "sites": [["Yb", "4c", 0.1812, 0.25, 0.1382], ["Pd", "4c", 0.0392, 0.25, 0.6485]], "relaxed_in": "r²SCAN", "starting_structure": "a calculated one from the Materials Project"}, "values": {"filled_shells": {"Yb 5d": {"electrons_per_atom": 1.6, "centre_eV": -2.44, "lower_mark_eV": -4.2, "upper_mark_eV": -0.5}, "Yb 4f": {"electrons_per_atom": 13.6, "centre_eV": -0.63, "lower_mark_eV": -1.0, "upper_mark_eV": -0.3}, "Pd 4d": {"electrons_per_atom": 9.3, "centre_eV": -3.11, "lower_mark_eV": -4.0, "upper_mark_eV": -2.1}}, "states_at_the_fermi_level_per_eV_per_atom": null, "mean_states_per_eV_per_atom_in_ranges_from_the_fermi_level": {"−1.5 to 0 eV": 4.9, "−0.3 to 0 eV": 1.71, "0 to 0.3 eV": 0.85, "0 to 1.5 eV": 0.62}, "shares_at_the_fermi_level_percent": {"Yb 4f": 86, "Yb 5d": 7, "Pd 4d": 3, "the rest": 4}, "states_at_the_fermi_level_per_eV_per_atom_of_its_element": null}, "ground_state": {"method": "r²SCAN", "program": "our DFT code", "energy_above_hull_meV_per_atom": 0, "magnetic_order": "antiferromagnetic", "kind_of_order_is_decided_in_this_method": false}, "notes_on_the_results": {"notes": ["No value is given for the states at the Fermi level, since the states vary too steeply with energy there for an average to describe them.", "Within 1.5 eV of the Fermi level the density of states, per eV and atom and averaged over about 0.1 eV, is highest (18.92) at −0.70 eV. It stays above half of that from −0.83 to −0.58 eV. Within 1.5 eV of the Fermi level it is lowest (0.48) at +0.75 eV.", "The remaining notes are on the crystal's structure and ground state.", "The magnetic order is undecided, since the lowest states are too close to rank with confidence. DFT often gives a metal weak moments that the real one lacks, so this one's may not be real.", "Spin–orbit coupling takes the ground state's largest spin moment from 0.31 to 0.19 μB."]}, "run_times": {"this_property": ["Our DFT code, r²SCAN single point with density of states (16 atoms, 5×5×5 k-mesh, 900-point k-mesh for the density of states, spin-polarised): 4.8 min on 16 vCPUs (AMD EPYC)."]}}